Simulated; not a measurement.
{"formula": "Ca4PtZn3", "space_group": "Pmm2", "property": "surface energy and work function", "of": {"face": "(0 0 1)", "terminations": ["Ca, with Zn at 0.81 Å beneath it as cut", "Ca, with Zn at 0.94 Å beneath it as cut"]}, "method": {"name": "r²SCAN on a slab", "program": "dft", "known_error": "In our r²SCAN tests, work functions were 0.2 eV too low on average and up to 0.7 (37 faces of 16 crystals), and five elements' mean surface energies within 21% of measurement; compounds' are untested."}, "notes": ["The surface stress is rough: in our test on one face of a metal, it went from 0.8 to 1.9 N/m with the mesh and the thickness.", "The slab's two sides differ, so its energy and stress are their means, and any pair of numbers is in the order of the terminations.", "The slab is bare and stoichiometric. A learned potential (PET-OMat) chose its cut and starting positions, from which r²SCAN relaxed it, with its middle held. A reconstruction may have been missed, and no other thickness was tried.", "The values leave out spin–orbit coupling."], "structure": {"cell": {"a": 4.176, "b": 4.364, "c": 11.059}, "sites": [["Ca", "1a", 0, 0, 0], ["Ca", "1b", 0, 0.5, 0.3036], ["Ca", "1c", 0.5, 0, 0.5252], ["Ca", "1d", 0.5, 0.5, 0.7981], ["Pt", "1a", 0, 0, 0.7198], ["Zn", "1b", 0, 0.5, 0.5983], ["Zn", "1c", 0.5, 0, 0.2188], ["Zn", "1d", 0.5, 0.5, 0.0938]], "relaxed_in": "r²SCAN", "starting_structure": "a calculated one from the Alexandria database", "slab": {"atoms": 8, "thickness_A": 11.1, "surface_cell": {"a": 4.18, "b": 4.36, "gamma": 90.0}}}, "values": {"mean_surface_energy_J_per_m2": 0.49, "work_function_eV": [2.32, 2.63], "mean_tensile_surface_stress_averaged_over_directions_N_per_m": 0.1, "outer_atoms_move_out_from_slab_middle_A": [{"Ca": -0.09}, {"Ca": -0.06}]}, "ground_state": {"method": "r²SCAN", "program": "dft", "energy_above_hull_meV_per_atom": 25, "magnetic_order": "none"}, "notes_on_the_results": {"notes": ["The cut breaks 22.0 Ca–Ca (3.89 Å) and 11.0 Ca–Zn (3.26 to 3.39 Å) bonds per nm², for the two new faces together.", "Another cut of this face gives 0.57 J/m², as the mean of its two sides."]}, "run_times": {"this_property": ["The learned potential PET-OMat, first guess at the structure, which DFT may not use (8 atoms): 15 s on 4 vCPUs (Intel Xeon).", "The learned potential PET-OMat, screening and relaxations of candidate slabs, 3 runs (at most 112 atoms): from 18 s (1 face) to 3.0 min (12 faces) on 16 vCPUs, summing to 3.6 min.", "r²SCAN relaxation in a fixed cell, 4 runs (cell with vacuum, 4 steps): from 12 s (8 atoms, 81 k-points) to 1.7 min (24 atoms, 36 k-points) on 16 vCPUs, summing to 2.6 min.", "r²SCAN single point, 2 runs (8 atoms, 169 k-points, cell with vacuum): 76 to 80 s each on 4 vCPUs (Intel Xeon).", "r²SCAN single point, 5 runs: from 11 s (8 atoms, 1,014 k-points) to 65 s (24 atoms, 65 k-points, cell with vacuum) on 16 vCPUs, summing to 3.1 min.", "Together these used 2.7 vCPU-hours.", "These runs were for 4 cuts of its faces together."]}}